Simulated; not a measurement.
{"formula": "RbLiNpS3", "space_group": "Cmcm", "property": "a calculation that gave no result", "of": {"calculation": "the phonons' Boltzmann equation", "settings": {"functional": "r2SCAN", "temperature": 300, "grain": 100}}, "method": {"name": "the phonons' Boltzmann equation, for the crystal as relaxed in r²SCAN+rVV10", "program": "dft"}, "notes": ["The remaining notes are on the crystal's structure and ground state.", "A partly filled 5f shell has several states in r²SCAN, and a calculation can end in one that is up to 0.1 eV per atom above the lowest, with another gap and another ranking of the magnetic orders.", "The ground state's moments on neptunium are the spins alone, without the orbital moments that spin–orbit coupling brings. The real moments on neptunium, and their order, may be quite different, or they may vanish.", "r²SCAN puts the filled 5f levels of neptunium too high and the empty ones too low, so the real gap may be much wider than r²SCAN's.", "r²SCAN+rVV10 can choose the wrong magnetic order, or give one to a crystal that really has none."], "structure": {"cell": {"a": 4.079, "b": 14.027, "c": 10.49}, "sites": [["Rb", "4c", 0, 0.2611, 0.25], ["Li", "4c", 0, 0.5401, 0.25], ["Np", "4a", 0, 0, 0], ["S", "4c", 0, 0.95, 0.25], ["S", "8f", 0, 0.3788, 0.5507]], "relaxed_in": "r²SCAN+rVV10", "starting_structure": "a calculated one from the Open Quantum Materials Database"}, "ground_state": {"method": "r²SCAN+rVV10", "program": "dft", "energy_above_hull_meV_per_atom": 0, "magnetic_order": "antiferromagnetic"}, "notes_on_the_results": {"notes": ["The conductivity isn't settled, since in 2 of the first 2 pairs of displaced supercells the electrons settled with other magnetic moments than the crystal's at rest."]}, "run_times": {"this_calculation": ["Drawing of randomly displaced supercells: 2 s on 4 vCPUs (AMD EPYC).", "r²SCAN+rVV10 single point, with its SCF unconverged, 2 runs (120 atoms, 4 k-points, spin-polarised): 25 to 38 min each on 16 vCPUs (AMD EPYC).", "r²SCAN+rVV10 single point, 2 runs (120 atoms, 4 k-points, spin-polarised): 98 min to 4.4 h each on 32 vCPUs (Intel Xeon).", "r²SCAN+rVV10 single point, 2 runs (72 atoms, 4 k-points, spin-polarised): 22 to 25 min each on 16 vCPUs (AMD EPYC).", "Together these used 222 vCPU-hours."]}}